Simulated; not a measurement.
{"material": "amorphous SiO₂/largely crystalline HfO₂ with an oxide layer of 75% Sn and 25% Ag", "family": "dipole layers between amorphous silica and largely crystalline hafnia", "design": {"dopant": "Sn", "codopant": "Ag", "share": 25}, "added_cations_1e14_per_cm2": {"Ag": 1.81, "Sn": 5.44}, "method": "Learned potentials made this structure. NEP89 quenched the two films, and PET-MAD relaxed them, and then, with every mass set to 25 u, melted the middle of the stack at 5000 K, held it at 3200 K for 4.5 ps, cooled it to 1400 K in 9 ps and then to 100 K, and relaxed it. r²SCAN at 500 eV (PAW, Γ point, dipole correction) then relaxed it for up to 12 steps, towards 0.12 eV/Å. Atoms tagged 0 stayed where the potentials put them, and those tagged 2 moved as one body. The undoped stacks' and crystalline oxides' values were calculated beforehand in the DFT code, with the same PAW files. A threshold shift is the vacuum step of a blank, which is the same stack with a layer of HfO₂, less this stack's.", "check_against_measurements": "This method missed its check: for six elements, differences between mean shifts were 0.32 V off, where 0.25 was allowed and predicting no change gives 0.44. That supports a large change's direction, and not its size. The other quantities are unchecked. No measured shift was compared for Ag. No measured shift was compared for Sn.", "limits": "There is no silicon channel, gate metal or fixed charge, and the layer was put at the interface by hand. The potentials have no explicit long-range electrostatics. PET-MAD's energies favour large dipoles more than r²SCAN's do, so it probably exaggerates differences between layers. The slab's free faces can set its gap. The melt's height is fixed by an assumed volume for each oxide, which the added thickness mostly repeats.", "note": "This is one small glass. Its step scatters from glass to glass by 0.6 to 1.2 V, depending on the layer, so only the mean of many is a prediction. A state's shares are as the DFT code divides it among the atoms, and another division would give other shares.", "zero_of_the_shifts": "The blank only adds HfO₂ to HfO₂, which should shift nothing, yet its vacuum step lies 0.26 ± 0.05 V from that of the stack with no layer, for an unknown cause. So the zero of these shifts is unsure by about that much, and those from the blank were mostly more negative than the measured ones. This layer's mean shift is negative from the blank and positive from the stack with no layer, so the calculation doesn't show which way it moves a threshold.", "threshold_shift_of_all_cells_V": {"mean": -0.268, "standard_error": 0.071, "cells": 116, "mean_from_the_stack_with_no_layer": 0.018}, "r2SCAN": {"vacuum_step_hafnia_less_silica_eV": 0.442, "slab_gap_eV": 1.952, "highest_filled_state_shares": {"Si": 0.01, "O": 0.43, "Hf": 0.02, "Sn": 0.01, "Ag": 0.53}, "lowest_empty_state_shares": {"Si": 0.1, "O": 0.49, "Hf": 0.0, "Sn": 0.0, "Ag": 0.41}, "threshold_shift_V": -1.683, "largest_force_left_eV_per_angstrom": 0.086, "dopants": {"Ag": {"effective_coordination_number": 3.16, "oxygen_bond_angstrom": 2.268, "share_of_its_oxygens_on_Si": 0.71, "share_of_its_oxygens_on_Hf": 0.14}, "Sn": {"effective_coordination_number": 5.16, "oxygen_bond_angstrom": 2.037, "share_of_its_oxygens_on_Si": 0.24, "share_of_its_oxygens_on_Hf": 0.76}}, "Si_O_Si_bridges": 43, "oxygens_on_one_Si": 10, "O_O_bonds": 0}, "structure_from_the_learned_potentials": {"cell_angstrom": [10.5, 10.5, 29.0], "elements": "Si Si O O O O Si Si O Si Si Si O O Si O O O O O Si Si Si O Si Si O O Si Si O Si O O O O O Si Si O O O O O O O O O O O Si O Si O O O Si O O O Si O O O O O O O O Si Si O O O O O Hf Hf Hf O O O Hf O O O O O Hf O Hf O Hf O O O O Hf O O Hf O Hf Hf Hf O O Hf Hf O Hf O O O O O Hf O O O O O Hf Hf Hf O Hf O Hf O O O O O O Hf O O O O O Hf O Hf Sn Sn O Ag O Sn O Sn O Sn O O O O Ag Sn O O O O O", "tags": "111011101000100000101010100111110001000011100110010010100101111001100101112111111212122221212121122212221112112222121112212121122211112222221121111111111111111111111", "positions_angstrom": [[0.118, 0.335, 11.045], [8.093, 1.028, 9.2], [1.995, 5.746, 9.541], [2.651, 1.291, 7.198], [8.358, 2.655, 13.384], [7.8, 0.149, 13.746], [3.987, 9.396, 12.547], [8.625, 1.405, 6.089], [7.637, 8.143, 12.898], [2.862, 2.906, 7.129], [1.826, 6.92, 8.482], [10.411, 3.842, 6.039], [3.439, 8.287, 13.568], [6.499, 3.457, 7.362], [7.624, 4.631, 7.406], [4.256, 3.054, 6.207], [7.015, 5.874, 6.582], [8.949, 10.359, 5.666], [5.487, 9.179, 11.934], [7.37, 8.236, 5.54], [7.581, 1.621, 14.408], [3.783, 0.12, 7.236], [2.845, 4.435, 9.973], [3.461, 9.398, 6.205], [6.56, 7.995, 11.692], [7.291, 8.768, 8.747], [8.755, 1.414, 7.732], [9.034, 3.858, 17.785], [9.607, 2.975, 12.386], [7.738, 3.876, 10.237], [2.184, 5.671, 12.636], [5.346, 5.047, 11.852], [2.096, 7.242, 5.335], [6.136, 8.044, 7.857], [7.091, 1.838, 5.603], [2.656, 3.26, 13.603], [9.135, 4.276, 6.952], [0.604, 6.722, 5.823], [6.324, 7.329, 6.393], [3.176, 3.6, 8.587], [9.047, 9.435, 20.001], [10.47, 1.666, 11.972], [7.39, 2.353, 9.736], [7.843, 4.937, 8.97], [9.776, 2.42, 5.457], [7.304, 8.098, 10.221], [1.618, 8.387, 9.16], [1.421, 3.504, 6.622], [3.222, 7.095, 7.658], [9.135, 3.745, 11.028], [3.409, 7.758, 6.18], [8.639, 8.682, 7.788], [7.506, 9.102, 14.214], [4.869, 7.239, 5.671], [3.093, 9.355, 11.196], [10.0, 7.893, 5.558], [8.78, 8.806, 6.139], [1.425, 0.381, 9.931], [7.026, 10.352, 8.994], [6.634, 4.244, 11.308], [1.736, 4.116, 12.596], [5.754, 6.608, 11.808], [1.925, 3.624, 11.035], [5.224, 0.85, 7.011], [3.758, 9.966, 8.697], [5.989, 1.904, 14.671], [4.234, 4.806, 10.676], [0.204, 5.249, 5.202], [0.657, 6.54, 7.44], [2.505, 9.629, 9.762], [5.748, 2.313, 6.49], [9.341, 0.464, 10.014], [4.97, 4.529, 13.323], [6.304, 2.532, 20.131], [8.011, 2.474, 23.792], [6.424, 0.706, 18.231], [7.748, 5.708, 17.888], [7.62, 2.379, 18.48], [4.863, 7.788, 19.602], [3.804, 5.968, 19.987], [3.644, 2.304, 16.088], [2.761, 5.979, 23.786], [10.227, 7.715, 19.641], [10.453, 2.477, 23.735], [3.859, 2.221, 19.275], [8.013, 5.973, 23.788], [2.754, 9.478, 23.79], [10.406, 7.73, 21.779], [9.158, 7.726, 23.365], [4.106, 9.697, 16.474], [6.571, 9.474, 22.265], [1.055, 2.493, 20.175], [9.158, 0.723, 23.367], [1.083, 5.957, 20.115], [7.684, 4.221, 21.976], [1.009, 9.456, 20.094], [9.047, 0.609, 18.101], [3.905, 0.725, 23.365], [5.157, 0.724, 21.781], [7.686, 0.722, 21.979], [3.821, 4.088, 14.912], [5.157, 7.723, 21.778], [3.905, 7.727, 23.362], [3.907, 4.226, 23.367], [10.475, 0.672, 19.715], [6.384, 9.465, 20.207], [0.482, 2.608, 15.655], [1.321, 5.979, 22.259], [7.635, 9.512, 18.595], [6.338, 5.978, 19.808], [6.571, 5.973, 22.264], [7.685, 7.725, 21.977], [5.157, 4.224, 21.782], [10.408, 0.725, 21.78], [3.862, 9.513, 19.687], [10.454, 5.978, 23.732], [5.072, 4.325, 19.571], [4.069, 6.234, 15.236], [0.387, 9.719, 16.061], [2.435, 7.729, 21.971], [2.436, 0.728, 21.974], [8.505, 8.698, 15.391], [6.57, 2.471, 22.265], [10.168, 0.986, 16.413], [1.318, 9.478, 22.26], [9.106, 5.876, 19.554], [4.965, 0.594, 19.715], [10.449, 9.478, 23.735], [1.322, 2.477, 22.262], [2.76, 2.478, 23.791], [1.936, 5.042, 15.545], [3.642, 4.411, 17.932], [9.013, 2.434, 19.917], [6.491, 4.036, 18.072], [5.196, 9.474, 23.733], [9.158, 4.222, 23.363], [5.202, 2.474, 23.739], [5.204, 5.978, 23.738], [8.006, 9.474, 23.798], [2.436, 4.227, 21.976], [0.606, 7.384, 14.644], [10.207, 4.116, 19.675], [10.408, 4.223, 21.777], [5.084, 7.77, 16.285], [10.08, 7.834, 16.269], [2.555, 2.625, 17.845], [1.107, 4.246, 18.043], [0.422, 9.735, 13.901], [3.918, 0.312, 13.335], [2.384, 6.776, 14.246], [6.536, 6.378, 16.52], [0.111, 4.422, 16.194], [9.322, 5.892, 16.291], [2.397, 5.996, 18.475], [1.072, 1.257, 17.941], [0.848, 7.26, 17.888], [8.836, 7.911, 17.969], [6.005, 9.104, 14.873], [0.477, 0.75, 7.875], [4.612, 0.516, 15.176], [0.173, 3.978, 13.085], [3.769, 7.323, 17.836], [0.216, 9.517, 11.86], [6.093, 8.316, 18.042], [8.298, 1.671, 15.868]]}, "structure_after_r2SCAN": {"cell_angstrom": [10.5, 10.5, 29.0], "elements": "Si Si O O O O Si Si O Si Si Si O O Si O O O O O Si Si Si O Si Si O O Si Si O Si O O O O O Si Si O O O O O O O O O O O Si O Si O O O Si O O O Si O O O O O O O O Si Si O O O O O Hf Hf Hf O O O Hf O O O O O Hf O Hf O Hf O O O O Hf O O Hf O Hf Hf Hf O O Hf Hf O Hf O O O O O Hf O O O O O Hf Hf Hf O Hf O Hf O O O O O O Hf O O O O O Hf O Hf Sn Sn O Ag O Sn O Sn O Sn O O O O Ag Sn O O O O O", "tags": "111011101000100000101010100111110001000011100110010010100101111001100101112111111212122221212121122212221112112222121112212121122211112222221121111111111111111111111", "positions_angstrom": [[0.179, 0.37, 10.972], [8.101, 1.032, 9.201], [2.066, 5.759, 9.546], [2.651, 1.291, 7.198], [8.566, 2.771, 13.291], [8.143, 0.238, 13.562], [4.193, 9.416, 12.44], [8.625, 1.405, 6.089], [7.877, 8.194, 12.765], [2.862, 2.906, 7.129], [1.826, 6.92, 8.482], [10.411, 3.842, 6.039], [3.788, 8.262, 13.487], [6.499, 3.457, 7.362], [7.624, 4.631, 7.406], [4.256, 3.054, 6.207], [7.015, 5.874, 6.582], [8.949, 10.359, 5.666], [5.66, 9.201, 11.758], [7.37, 8.236, 5.54], [7.852, 1.678, 14.286], [3.783, 0.12, 7.236], [2.976, 4.47, 9.96], [3.461, 9.398, 6.205], [6.721, 7.986, 11.646], [7.291, 8.768, 8.747], [8.755, 1.414, 7.732], [9.464, 3.799, 17.365], [9.811, 3.044, 12.29], [7.852, 3.877, 10.227], [2.509, 5.6, 12.462], [5.49, 5.054, 11.812], [2.096, 7.242, 5.335], [6.136, 8.044, 7.857], [7.091, 1.838, 5.603], [2.864, 3.197, 13.554], [9.135, 4.276, 6.952], [0.604, 6.722, 5.823], [6.324, 7.329, 6.393], [3.176, 3.6, 8.587], [9.6, 9.267, 19.512], [10.62, 1.695, 11.899], [7.426, 2.365, 9.746], [7.843, 4.937, 8.97], [9.776, 2.42, 5.457], [7.424, 8.032, 10.162], [1.621, 8.4, 9.142], [1.421, 3.504, 6.622], [3.222, 7.095, 7.658], [9.312, 3.741, 10.9], [3.409, 7.758, 6.18], [8.639, 8.682, 7.788], [7.847, 9.2, 14.048], [4.869, 7.239, 5.671], [3.165, 9.334, 11.179], [10.0, 7.893, 5.558], [8.78, 8.806, 6.139], [1.482, 0.408, 9.87], [7.026, 10.352, 8.994], [6.826, 4.297, 11.337], [1.991, 4.068, 12.536], [5.887, 6.627, 11.842], [2.128, 3.556, 10.985], [5.224, 0.85, 7.011], [3.758, 9.966, 8.697], [6.266, 1.888, 14.557], [4.418, 4.842, 10.575], [0.204, 5.249, 5.202], [0.657, 6.54, 7.44], [2.524, 9.626, 9.765], [5.748, 2.313, 6.49], [9.377, 0.494, 9.982], [5.139, 4.456, 13.245], [6.912, 2.343, 19.657], [8.655, 2.301, 23.316], [6.902, 0.537, 17.721], [8.136, 5.607, 17.474], [8.136, 2.212, 17.947], [5.36, 7.612, 19.211], [4.347, 5.737, 19.511], [3.88, 2.14, 15.903], [3.405, 5.805, 23.31], [10.751, 7.532, 19.199], [11.097, 2.304, 23.259], [4.468, 2.136, 18.908], [8.657, 5.799, 23.311], [3.398, 9.304, 23.314], [11.051, 7.556, 21.302], [9.802, 7.552, 22.889], [4.446, 9.622, 16.306], [7.215, 9.3, 21.789], [1.746, 2.343, 19.633], [9.802, 0.55, 22.891], [1.65, 5.816, 19.652], [8.328, 4.047, 21.5], [1.574, 9.272, 19.618], [9.512, 0.398, 17.651], [4.549, 0.552, 22.889], [5.801, 0.551, 21.304], [8.33, 0.548, 21.503], [4.074, 4.007, 14.88], [5.802, 7.55, 21.302], [4.549, 7.553, 22.886], [4.551, 4.053, 22.891], [10.96, 0.421, 19.243], [6.98, 9.341, 19.747], [0.714, 2.453, 15.208], [1.965, 5.805, 21.783], [8.133, 9.342, 18.096], [6.892, 5.821, 19.318], [7.215, 5.799, 21.788], [8.329, 7.552, 21.501], [5.801, 4.051, 21.306], [11.052, 0.552, 21.303], [4.421, 9.357, 19.39], [11.098, 5.804, 23.256], [5.591, 4.117, 19.109], [4.358, 6.179, 15.051], [0.921, 9.509, 15.753], [3.079, 7.556, 21.495], [3.08, 0.555, 21.498], [8.88, 8.861, 15.24], [7.214, 2.298, 21.789], [10.587, 0.775, 15.979], [1.962, 9.305, 21.784], [9.63, 5.716, 19.173], [5.534, 0.423, 19.264], [11.093, 9.305, 23.259], [1.966, 2.304, 21.786], [3.404, 2.304, 23.315], [2.224, 5.032, 15.333], [4.061, 4.244, 17.406], [9.615, 2.245, 19.387], [6.933, 3.855, 17.585], [5.84, 9.3, 23.257], [9.802, 4.049, 22.887], [5.846, 2.3, 23.263], [5.848, 5.804, 23.262], [8.65, 9.301, 23.322], [3.08, 4.054, 21.5], [0.874, 7.28, 14.177], [10.67, 3.989, 19.248], [11.052, 4.05, 21.301], [5.446, 7.715, 15.945], [10.459, 7.69, 15.871], [2.892, 2.455, 17.747], [1.508, 4.064, 17.634], [0.92, 9.651, 13.629], [4.133, 0.32, 13.226], [2.707, 6.715, 14.051], [6.915, 6.289, 16.119], [0.414, 4.256, 15.825], [9.676, 5.782, 15.828], [2.874, 5.832, 17.996], [1.47, 1.053, 17.477], [1.29, 7.071, 17.42], [9.263, 7.672, 17.583], [6.348, 9.177, 14.673], [0.46, 0.516, 7.805], [4.88, 0.502, 15.056], [0.396, 4.046, 12.969], [4.177, 7.255, 17.51], [0.261, 9.5, 11.694], [6.53, 8.192, 17.638], [8.619, 1.689, 15.723]]}, "run_times": ["melt and quench of 2 cells with the learned potential PET-MAD, 64 runs (165 atoms): 2,189 to 5,012 s each on 4 vCPUs (AMD EPYC, Intel Xeon).", "r²SCAN relaxation, 127 runs (165 atoms): 136 to 1,533 s each on 16 vCPUs (AMD EPYC, Intel Xeon).", "HSE06 single point, 4 runs (165 atoms): 758 to 1,166 s each on 16 vCPUs (Intel Xeon)."]}